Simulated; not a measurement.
{"formula": "RbYMnTe3", "space_group": "Cmcm", "property": "refractive index and optical absorption", "method": {"name": "r²SCAN+rVV10 by independent particles, moved to HSE06's gap, without excitons, local fields, phonons or spin–orbit coupling", "program": "dft", "known_error": "We have no test on magnets, and in our tests on 54 other crystals with direct gaps over 1.2 eV, it missed the refractive index measured below the gap by 3% on average."}, "notes": ["In a magnet one shift for all transitions is crude, and those within an ion's own shell, which colour many such crystals, are missing. If p, d or f levels of Te form a band edge, spin–orbit coupling mixes them, which can brighten a weak or forbidden transition, though not one that parity forbids, and can shrink the spread between polarisations.", "Spin–orbit coupling, which is left out, narrows the band gap by an estimated 0.18 eV, and may move the onsets by as much.", "The onsets share the error of HSE06's gap. In our tests on eight chalcogenides of divalent manganese, HSE06 missed the measured gap by 0.3 eV on average, and was about 1 eV too narrow in the one oxide.", "The remaining notes are on the crystal's structure and ground state.", "Without a U, the gap in r²SCAN+rVV10 of a compound with moments on an open d shell can be several times too narrow.", "With spin–orbit coupling a gap in r²SCAN+rVV10 is usually too narrow, so it needn't be nearer the real one than the gap without.", "r²SCAN+rVV10 can choose the wrong magnetic order, or give one to a crystal that really has none."], "caution": "The crystal's structure or ground state is in some doubt; see the notes after the results.", "values": {"refractive_index_at_long_wavelengths": 2.52, "electronic_permittivity": 6.34, "refractive_index_at_589_nm": 2.85, "refractive_index_at_589_nm_by_polarisation": {"along a": 2.95, "along b": 2.59, "along c": 3.01}, "birefringence_at_long_wavelengths": 0.216, "birefringence_at_589_nm": 0.419, "abbe_number": null, "onset_of_direct_absorption_at_1_per_μm_eV": 2.46, "onset_above_band_gap_eV": 0.26, "onset_of_direct_absorption_at_10_per_μm_eV": 2.66, "direct_absorption_at_589_nm_per_μm": 0, "efficiency_of_an_ideal_solar_cell_0.5_μm_thick_by_direct_absorption_percent": 11.9}, "structure": {"cell": {"a": 4.417, "b": 15.949, "c": 11.675}, "sites": [["Rb", "4c", 0, 0.2534, 0.25], ["Y", "4a", 0, 0, 0], ["Mn", "4c", 0, 0.5383, 0.25], ["Te", "4c", 0, 0.9353, 0.25], ["Te", "8f", 0, 0.3708, 0.5561]], "relaxed_in": "r²SCAN+rVV10", "starting_structure": "a calculated one, made by putting other elements into a structure from the Materials Project or the Crystallography Open Database and relaxing it with the learned potential PET-OMat"}, "ground_state": {"method": "r²SCAN+rVV10", "program": "dft", "energy_above_hull_meV_per_atom": 0, "magnetic_order": "antiferromagnetic"}, "notes_on_the_results": {"notes": ["Every transition is moved up by 0.55 eV, which makes the least direct gap 2.32 eV, as in HSE06. The band gap in HSE06 is 2.20 eV, and without phonons nothing is absorbed between the two.", "The transition across r²SCAN+rVV10's least direct gap is forbidden or nearly so: its Kane energy 2|p|²/m is under 0.01 eV. The first transition at that point whose mean Kane energy is 1 eV or more lies 0.77 eV higher.", "Some polarisation reaches 1 per μm at 2.43 eV, and at 2.61 eV all of them do, a spread of 0.18 eV. By axis, it is first reached at 2.43 eV along a, 2.61 eV along b and 2.51 eV along c.", "Up to 9 eV, the mean ε₂, smoothed by 0.1 eV, has peaks of 7.0 at 3.0 eV, 5.9 at 4.3 eV, 8.3 at 5.4 eV and 7.5 at 7.0 eV.", "The mean index rises by 0.5836 from 656 to 486 nm, for an Abbe number of 3.2, which doesn't count, since the crystal absorbs at or near those wavelengths.", "Sunlight (AM1.5G) offers 10.6 mA/cm² above the band gap of 2.20 eV, of which a film 500 nm thick on a mirror, with no reflection at its front, absorbs 6.8 by direct transitions. With only the radiative loss of a perfect absorber with that gap, a film's efficiency would be 11.9%.", "The remaining notes are on the crystal's structure and ground state.", "The ground state's band edges weren't searched for again with spin–orbit coupling, so its gap with that may be too wide."]}, "run_times": {"this_property": ["HSE06 single point with band energies (24 atoms, 8 k-points, bands at 4 k-points, spin-polarised): 66 s on 32 vCPUs (AMD EPYC).", "PBEsol+U single point (24 atoms, 4 k-points, spin-polarised): 10 s on 4 vCPUs (AMD EPYC 9R45).", "HSE06 single point (24 atoms, 8 k-points, spin-polarised): 4.7 min on 32 vCPUs (AMD EPYC).", "r²SCAN+rVV10 single point with independent-particle optics (24 atoms, 60 k-points, 346 bands, k·p interpolation between the k-points, spin-polarised): 6.4 min on 16 vCPUs (Intel Xeon).", "r²SCAN+rVV10 single point with independent-particle optics (24 atoms, 60 k-points, 1 k-point for the optics, 88 empty bands, spin-polarised): 4.5 min on 16 vCPUs (Intel Xeon).", "Together these used 6.0 vCPU-hours."]}}